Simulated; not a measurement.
{"formula": "AgCdMnCl6", "space_group": "P-31c", "property": "Bader charges", "method": {"name": "r²SCAN+U (U = 1.7 eV on Mn), with Bader's analysis of the density", "program": "our DFT code", "known_error": "In our tests on over 100 crystals, our DFT code's and VASP's mean charges of an element differed by 0.01 e in the median, and by about 0.3 e at most, in perchlorates, where our DFT code's match a calculation with all the electrons."}, "notes": ["A Bader charge is not an oxidation state: in a salt it's usually smaller, and in an alloy it also counts how the atoms share the space.", "Our own script averages the atoms' charges, and gives any maximum of the density on a bond between two like atoms of a non-metal or metalloid to those atoms.", "Electrons between the atoms, as in an electride, count as an atom's unless the density has a maximum there.", "The remaining notes are on the crystal's structure and ground state.", "r²SCAN+U can choose the wrong magnetic order, or give one to a crystal that really has none."], "caution": "The crystal's structure or ground state is in some doubt; see the notes after the results.", "values": {"mean_charges_e": {"Ag": 0.79, "Cd": 1.23, "Mn": 1.54, "Cl": -0.59}, "mean_basin_volumes_Å3": {"Ag": 18.2, "Cd": 15.9, "Mn": 10.2, "Cl": 27.6}}, "structure": {"cell": {"a": 6.439, "c": 11.678}, "sites": [["Ag", "2b", 0, 0, 0], ["Cd", "2c", "1/3", "2/3", 0.25], ["Mn", "2d", "2/3", "1/3", 0.25], ["Cl", "12i", 0.0214, 0.3543, 0.6287]], "relaxed_in": "r²SCAN+U (U = 1.7 eV on Mn)", "starting_structure": "a calculated one from the Alexandria database"}, "ground_state": {"method": "r²SCAN+U", "program": "our DFT code", "energy_above_hull_meV_per_atom": 26, "magnetic_order": "ferromagnetic"}, "notes_on_the_results": {"notes": ["The remaining notes are on the crystal's structure and ground state.", "The Mn ions lie on a symmetry axis and, by a rough count from the net moment, may have their d level partly filled. Uniform strains that split it led to no clearly lower state, but no run started from a Jahn–Teller distortion that alternates from ion to ion. So r²SCAN+U could have missed a gap that needs such a distortion, or an order of the orbitals or charges.", "The crystal comes out as a metal with its U, which suits insulators: a U favours moments, and an order of charges or orbitals that would open a gap can be missed."]}, "run_times": {"this_property": ["Our DFT code, r²SCAN+U single point with Bader charges (18 atoms, 320 k-points, spin-polarised): 75 s on 16 vCPUs (Intel Xeon)."]}}